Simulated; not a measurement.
{"formula": "LiAlSi", "space_group": "F-43m", "property": "surface energy and band edges", "of": {"face": "(3 1 1)", "terminations": ["half a plane of Li, with Si at 0.45 Å beneath it as cut", "half a plane of Li, with Al at 0.89 Å beneath it as cut"]}, "method": {"name": "r²SCAN on a slab, with HSE06 for the band edges that are marked so", "program": "dft", "known_error": "In our tests on ten faces, ionisation energies were on average 0.4 eV off in HSE06 and 0.8 in r²SCAN, and up to 1.1 and 1.7 too low (MgO), and seven faces' affinities 0.3 and 0.4 eV off on average, and up to 0.9 and 1.2; the surface energy is untested."}, "notes": ["The band edges are the crystal's own, and leave out the face's states in the gap, which either side may hold.", "The cut leaves half of one plane on each side, and a face that ends in a whole plane can have very different values.", "The slab's two sides differ, so its energy and stress are their means, and any pair of numbers is in the order of the terminations.", "The slab is bare and stoichiometric. A learned potential (PET-OMat) chose its cut and starting positions, from which r²SCAN relaxed it, with its middle held. A reconstruction may have been missed."], "caution": "Some of these results are doubtful; see the notes after them.", "values": {"mean_surface_energy_J_per_m2": 1.14, "ionisation_energy_eV": [4.23, 3.26], "electron_affinity_eV": [3.92, 2.95], "ionisation_energy_hse06_eV": [4.34, 3.38], "electron_affinity_hse06_eV": [3.86, 2.9], "empty_surface_states_below_conduction_bottom_eV": 0.27, "mean_tensile_surface_stress_averaged_over_directions_N_per_m": 0.6, "outer_atoms_move_out_from_slab_middle_A": [{"Li": -0.51}, {"Li": 0.13}]}, "structure": {"cell": {"a": 5.918}, "sites": [["Li", "4a", 0, 0, 0], ["Al", "4b", 0.5, 0.5, 0.5], ["Si", "4c", 0.25, 0.25, 0.25]], "relaxed_in": "r²SCAN", "starting_structure": "a measured one from the Crystallography Open Database", "slab": {"atoms": 72, "thickness_A": 21.4, "surface_cell": {"a": 7.25, "b": 8.37, "gamma": 73.2}}}, "ground_state": {"method": "r²SCAN", "program": "dft", "energy_above_hull_meV_per_atom": 0, "magnetic_order": "none"}, "notes_on_the_results": {"notes": ["Relaxing forms new Si–Si bonds of 2.60 Å.", "It moves Li atoms by up to 2.1 Å, so the values are of a face that has rearranged, and may no longer end as it was cut.", "The cut breaks 10.3 Al–Si (2.56 Å) and 10.3 Li–Si (2.56 Å) bonds per nm², besides 17.2 Li–Al (2.96 Å) contacts, for the two new faces together.", "Another cut of this face gives 1.24 J/m², as the mean of its two sides.", "Another cut of this face gives 1.31 J/m², as the mean of its two sides.", "The remaining notes are on the crystal's structure and ground state.", "In r²SCAN, a gap as narrow as this crystal's is often half the real one, or less."]}, "run_times": {"this_property": ["The learned potential PET-OMat, first guess at the structure, which DFT may not use (3 atoms): 11 s on 4 vCPUs (AMD EPYC).", "The learned potential PET-OMat, screening and relaxations of candidate slabs, 5 runs (at most 128 atoms): from 41 s to 96 s (both of those: 1 face) on 16 vCPUs, summing to 5.6 min.", "r²SCAN single point, 11 runs: from 6 s (3 atoms, 490 k-points) to 60 s (6 atoms, 2,002 k-points) on 4 vCPUs (AMD EPYC), summing to 3.7 min.", "r²SCAN single point, 30 runs: from 10 s (54 atoms, 6 k-points, cell with vacuum) to 2.3 min (72 atoms, 56 k-points, cell with vacuum) on 16 vCPUs (AMD EPYC), summing to 21 min.", "r²SCAN single point, 4 runs: from 9 s (3 atoms, 3,211 k-points) to 33 s (3 atoms, 3,744 k-points) on 4 vCPUs, summing to 1.7 min.", "r²SCAN relaxation in a fixed cell, 18 runs (cell with vacuum): from 10 s (21 atoms, 24 k-points, 5 steps) to 2.0 min (72 atoms, 25 k-points, 6 steps) on 16 vCPUs (AMD EPYC), summing to 12 min.", "r²SCAN single point with band energies, 5 runs (cell with vacuum): from 24 s (42 atoms, 25 k-points, bands at 28 k-points) to 65 s (42 atoms, 91 k-points, bands at 26 k-points) on 16 vCPUs (AMD EPYC), summing to 3.9 min.", "r²SCAN single point with band energies (3 atoms, 7×7×7 k-mesh, bands at 1 k-point): 3 s on 4 vCPUs (AMD EPYC).", "HSE06 single point with band energies (3 atoms, 7×7×7 k-mesh, bands at 2 k-points): 4 s on 16 vCPUs (AMD EPYC).", "HSE06 single point, 7 runs (cell with vacuum): from 21 s (21 atoms, 20 k-points) to 1.7 min (54 atoms, 9 k-points) on 16 vCPUs (AMD EPYC), summing to 6.2 min.", "Together these used 13 vCPU-hours.", "These runs were for 9 cuts of its faces together."]}}